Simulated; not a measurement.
{"formula": "Sc4RhPt5", "space_group": "C2/m", "property": "Bader charges", "method": {"name": "r²SCAN, with Bader's analysis of the density", "program": "our DFT code", "known_error": "In our tests on over 100 crystals, our DFT code's and VASP's mean charges of an element differed by 0.01 e in the median, and by about 0.3 e at most, in perchlorates, where our DFT code's match a calculation with all the electrons."}, "notes": ["Sites are numbered by element in the order of the structure's list, and are given only where an element's atoms differ by 0.05 e or more.", "A Bader charge is not an oxidation state: in a salt it's usually smaller, and in an alloy it also counts how the atoms share the space.", "Our own script averages the atoms' charges, and gives any maximum of the density on a bond between two like atoms of a non-metal or metalloid to those atoms.", "Electrons between the atoms, as in an electride, count as an atom's unless the density has a maximum there.", "The values leave out spin–orbit coupling."], "structure": {"cell": {"a": 14.648, "b": 4.271, "c": 5.628, "beta": 108.78}, "sites": [["Sc", "4i", 0.1947, 0, 0.1165], ["Sc", "4i", 0.4156, 0, 0.6682], ["Rh", "2a", 0, 0, 0], ["Pt", "2c", 0, 0, 0.5], ["Pt", "4i", 0.2039, 0, 0.6129], ["Pt", "4i", 0.3888, 0, 0.1563]], "relaxed_in": "r²SCAN", "starting_structure": "a calculated one from the Alexandria database"}, "values": {"mean_charges_e": {"Sc": 1.66, "Rh": -0.78, "Pt": -1.17}, "charges_of_unlike_sites_e": {"Pt1": -0.79, "Pt2": -1.25, "Pt3": -1.29}, "mean_basin_volumes_Å3": {"Sc": 9.6, "Rh": 19.2, "Pt": 21.8}}, "ground_state": {"method": "r²SCAN", "program": "our DFT code", "energy_above_hull_meV_per_atom": 25, "magnetic_order": "none"}, "run_times": {"this_property": ["Our DFT code, r²SCAN single point with Bader charges (10 atoms, 576 k-points): 18 s on 16 vCPUs (AMD EPYC)."]}}